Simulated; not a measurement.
{"formula": "GaVO4", "space_group": "C2/m", "property": "vacancy", "of": {"defect": "V vacancy", "charge": 0}, "method": {"name": "r²SCAN supercell, relaxed in a fixed cell", "program": "dft", "known_error": "In 25 pure metals the vacancy's energy was 0.3 eV from the measured one on average and up to 1.1 eV off, and five vacancies other than O's in compounds with a gap were 0.2 to 1.1 eV too low; no alloy or metallic compound was checked, and of magnetic compounds only two oxides, whose O vacancies were 0.3 and 0.9 eV too high."}, "notes": ["It is in a supercell of 108 atoms that repeats every 10.8 Å.", "In the compound the chemical potential of V is at most its element's, and wherever it is lower, the vacancy costs less by as much.", "Only the neutral defect was calculated, though in a crystal with a gap a charged one may cost less.", "The remaining notes are on the crystal's structure and ground state.", "In our tests on thirteen oxides of pentavalent V, the gap in r²SCAN was from 13% narrower than the measured one to 30% wider, and more often wider."], "values": {"formation_energy_with_its_atom_put_in_its_element_eV": 11.83, "the_same_with_no_atom_moved_eV": 16.99, "element_as": "bcc V (space group Im-3m)", "change_of_net_moment_muB": 1.0}, "structure": {"cell": {"a": 12.028, "b": 3.615, "c": 6.548, "beta": 107.58}, "sites": [["Ga", "4i", 0.1991, 0, 0.3076], ["V", "4i", 0.0996, 0, 0.7348], ["O", "4i", 0.0488, 0, 0.3491], ["O", "4i", 0.1366, 0, 0.9978], ["O", "4i", 0.2557, 0, 0.6515], ["O", "4i", 0.3712, 0, 0.3046]], "relaxed_in": "r²SCAN", "starting_structure": "a calculated one from the Alexandria database"}, "ground_state": {"method": "r²SCAN", "program": "dft", "energy_above_hull_meV_per_atom": 24, "magnetic_order": "none"}, "notes_on_the_results": {"notes": ["Relaxing moves the nearest atoms: 4 O by between 0.16 Å inwards and 0.06 Å outwards. That counts only the distance from the site, and the whole move is up to 2.02 Å. The distances that shorten by 0.4 Å or more, to under 3.6 Å, are 2 O–O from 2.66 to 1.34 Å, 1 O–V from 3.97 to 2.87 Å, 1 Ga–O from 3.93 to 2.82 Å, 1 O–V from 4.78 to 3.43 Å, 1 O–O from 2.75 to 2.22 Å, 1 Ga–O from 5.34 to 3.59 Å and 5 more, which may include new bonds.", "The crystal's gap in r²SCAN is 2.57 eV, and the vacancy leaves 1.0 empty states in it, about 1.7 eV above the valence band. Its filled levels lie up to about 0.2 eV above the valence band.", "A learned potential (PET-OMat) gave DFT its first guess. It also pushed the atoms around this vacancy to look for other minima, and the lowest that it reached in that way led DFT to the form that counts. Such a search can miss a still lower one. Ten further starting structures for DFT had a new bond or two between the vacancy's anions, or one anion moved into the empty site. Those gave no clearly lower form. Also relaxed: the same site from a starting structure with bonded anions, 0.19 eV higher (its largest move is O's 2.04 Å and its shortest new contact is O–O at 1.27 Å); the same site from a starting structure with bonded anions, 0.28 eV higher (its largest move is O's 2.07 Å, its shortest new contact is O–O at 1.31 Å and its highest filled level lies about 0.4 eV above the valence band); the same site from the undistorted crystal, 0.77 eV higher (its largest move is O's 1.23 Å and its shortest new contact is O–O at 1.20 Å); the same site from a starting structure with an anion in the empty site, 2.36 eV higher; the same site from a starting structure with bonded anions, 2.69 eV higher; the same site from a starting structure with bonded anions, 3.19 eV higher.", "The remaining notes are on the crystal's structure and ground state.", "The crystal lies 24 meV per atom above another structure of this formula, one built by analogy with a form of InVO₄, in space group Cmcm."]}, "run_times": {"this_property": ["The learned potential PET-OMat, relaxations of a supercell with a vacancy (107 atoms, 1 defect position): 2.8 min on 16 vCPUs (Intel Xeon).", "r²SCAN relaxation in a fixed cell, 25 runs (6 k-points): from 40 s (108 atoms, 6 steps) to 2.6 min (107 atoms, 21 steps) on 16 vCPUs (AMD EPYC), summing to 46 min.", "r²SCAN single point, 26 runs (107 atoms, spin-polarised): from 38 s (6 k-points) to 1.7 min (16 k-points) on 16 vCPUs, summing to 22 min.", "r²SCAN single point, 2 runs (12 atoms): 9 s (144 k-points) and 10 s (54 k-points) on 4 vCPUs (AMD EPYC).", "Together these used 19 vCPU-hours.", "Its runs, timed or not, include those on the perfect crystal, but not any shared ones behind its element's energy."]}}